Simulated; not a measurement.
{"formula": "YMnCoC2", "space_group": "I-4m2", "property": "magnetocrystalline anisotropy and orbital moments", "method": {"name": "r²SCAN with spin–orbit coupling, in the projected form, by second variation, summed by tetrahedra", "program": "dft", "known_error": "On 20 ferromagnetic metals in our tests, given their measured structures and orders, it had the measured easy direction for 16 and the anisotropy constant within a factor of two for 10, but another order can reverse its sign. r²SCAN has no unique form for spins that can tilt. On 60 random magnets with small cells, in the DFT code but with smearing, older PAW data and coarser k-meshes, the spin–orbit part in its multicollinear form, which we trust less, differed from the projected form's by a median of 21%, and had the other sign for 6. In the projected form, second variation came within 10% of self-consistent runs for 56 of the 58 of those that had both."}, "notes": ["The anisotropy is for 0 K, and includes the dipolar energy. We haven't tested the orbital moments against measurements.", "The remaining notes are on the crystal's structure and ground state.", "r²SCAN puts the magnetic metals Cr, Fe and Co too low in energy beside many of their compounds, so one that has been made can seem unstable, most of all where that element is among its competing phases.", "r²SCAN can give a metal moments that are too large, or that the real one lacks, and can choose the wrong order."], "caution": "Some of these results are doubtful; see the notes after them.", "structure": {"cell": {"a": 3.431, "c": 9.714}, "sites": [["Y", "2a", 0, 0, 0], ["Mn", "2c", 0, 0.5, 0.25], ["Co", "2d", 0, 0.5, 0.75], ["C", "4e", 0, 0, 0.3426]], "relaxed_in": "r²SCAN", "starting_structure": "a guess, made by putting other elements into a known structure and scaling its cell"}, "values": {"anisotropy_constant_MJ_per_m3": -0.04, "anisotropy_energy_meV_per_magnetic_atom": -0.014, "easy_plane_at_right_angles_to": "c", "direction_is_clear_of_the_k_point_error": false, "orbital_moments_μB": {"spins along c": {"Mn": 0.002, "Co": 0.006}, "spins along a": {"Mn": 0.024, "Co": 0.0}}}, "ground_state": {"method": "r²SCAN", "program": "dft", "energy_above_hull_meV_per_atom": 202, "magnetic_order": "antiferromagnetic"}, "notes_on_the_results": {"notes": ["In the calculated order, spins are parallel out to 4.85 Å, and opposed in all of the Mn–Mn pairs at 5.43 Å and in none at 6.86 Å. The real crystal's pattern can be another.", "Spin–orbit coupling is added to the collinear state by second variation. In r²SCAN the spin moments within atomic spheres are Mn ±1.11, Co ±0.30, C ±0.05 μB.", "The spins come out lying in the plane at right angles to c. Along c they cost 0.0143 meV per magnetic atom more, so K = −0.040 MJ/m³, to within about 0.053 from the k-points and how they are summed. K is too near its error, so which direction is easier isn't settled.", "In meV per magnetic atom, the energy along a less that along c is made of +0.0248 from spin–orbit coupling in second variation with smearing, −0.0378 from removing the smearing and −0.0013 from the dipolar fields between the atoms (without a sample's shape). Half the change in each element's spin–orbit energy is Y +0.0076, Mn +0.0691, Co −0.0530, C −0.0002. That splits what two elements cause together equally between them, and would add up to the first part if second order were exact. The shares leave out what removing the smearing adds, so they are at best a rough guide to which element causes the anisotropy.", "Orbital moments are means over a site's atoms, projected on orthogonalised (Löwdin) atomic orbitals, in second variation, and positive where parallel to the atom's spin.", "The elements' parts nearly cancel, so second variation may be far off a self-consistent result.", "The dipolar part is summed over the spin density of the run without spin–orbit coupling. It leaves out each atom's field on itself, taking an atom to be all the points that lie nearest to it. With touching spheres as the atoms, it would be +0.0011 meV per magnetic atom, in place of −0.0013.", "In its projected form, r²SCAN sees the spin density only along the direction that is being tested, so a tilt of the spins away from that direction has no exchange field.", "The finest k-mesh has 3,456 points. The directions' energies are summed on it by tetrahedra, which have no smearing but converge more slowly with the k-mesh. The density, the spin and orbital moments and the elements' shares have a Gaussian smearing of 0.1 eV. The PAW data and the cutoff, of 561 eV, are the defaults of the DFT code."]}, "run_times": {"this_property": ["r²SCAN single point (10 atoms, 432 k-points, spin-polarised): 39 s on 4 vCPUs (Intel Xeon).", "NumPy and SciPy, dipolar sum over the spin density: 5 s on 4 vCPUs (Intel Xeon).", "r²SCAN single point with force-theorem magnetic anisotropy, continued from the converged state (10 atoms, 432 k-points, 3,456-point k-mesh for the non-self-consistent bands, spin-polarised): 5.5 min on 4 vCPUs (Intel Xeon).", "Together these used 25 vCPU-minutes."]}}